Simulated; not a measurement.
{"formula": "LuZnSn2", "space_group": "P4/nmm", "property": "electron–phonon coupling and superconductivity", "method": {"name": "Harmonic phonons and their coupling to the electrons by linear response in r²SCAN, without spin–orbit coupling, and then the isotropic Eliashberg equations, with an assumed μ* of 0.13, the conventional value (arXiv:cond-mat/9604124), which we take at the phonons' root mean square energy", "program": "dft", "known_error": "In our tests on 39 superconductors it gave 0.3 to 5.5 times the measured transition temperature, and typically 1.3 times, on 20 its λ was typically 1.5 times the value inferred from experiment, and a few metals that hardly superconduct, or don't, got transitions of up to 12 K."}, "notes": ["The mesh of phonons stands for a supercell 12 Å wide. The electrons' smearing of 0.4 eV, with which the phonons were calculated, can hide a weak charge-density wave. For the sums over the Fermi surface, the phonons and their coupling were interpolated onto a much denser mesh.", "Our own script gets the gap at 0 K, which is Δ and not 2Δ, from the isotropic transition by Mitrović's fit, the coherence length from that gap, and the penetration depth from λ and the plasma energy, as means over directions for a crystal without defects.", "The remaining notes are on the crystal's structure and ground state.", "r²SCAN puts grey tin, the reference for Sn, about 0.1 eV per atom too far below white tin, the metal (against the real difference in Mehl et al., arXiv:2010.07168). So a metal's formation energy can be about 0.1 eV too high for each Sn atom, as our fit to measured intermetallics also finds, with a wide scatter. That changes its energy above the hull only where elemental Sn is a competing phase."], "values": {"electron_phonon_coupling_lambda": 0.66, "lambda_by_the_element_that_moves": {"Lu": 0.13, "Zn": 0.16, "Sn": 0.37}, "three_lowest_branches_share_of_lambda_percent": 45, "most_strongly_coupled_share_of_the_zone_that_gives_half_of_lambda_percent": 42, "superconducting_temperature_K": 1.4, "superconducting_temperature_at_other_mu_star_K": {"0.10": 2.0, "0.16": 0.91}, "superconducting_temperature_anisotropic_K": 1.4, "superconducting_temperature_by_mcmillans_formula_K": 1.7, "superconducting_temperature_by_allen_and_dynes_formula_K": 1.8, "superconducting_gap_meV": 0.21, "gap_spread_percent": 44, "london_penetration_depth_nm": 46, "coherence_length_nm": 510, "sommerfeld_coefficient_with_phonon_enhancement_mJ_per_K2_per_mol_of_formula_units": 5.7, "states_of_both_spins_at_fermi_level_per_eV_per_atom": 0.36, "plasma_energy_eV": 5.6, "root_mean_square_fermi_speed_1e6_m_per_s": 0.85, "coupling_weighted_logarithmic_mean_phonon_energy_meV": 6.5, "coupling_weighted_root_mean_square_phonon_energy_meV": 10, "lambda_times_mean_square_phonon_energy_meV2": 73, "phonon_energy_below_which_half_of_lambda_lies_meV": 8.0, "highest_phonon_energy_meV": 22}, "structure": {"origin_choice": 2, "cell": {"a": 4.287, "c": 9.691}, "sites": [["Lu", "2c", 0.25, 0.25, 0.25], ["Zn", "2a", 0.75, 0.25, 0], ["Sn", "2b", 0.75, 0.25, 0.5], ["Sn", "2c", 0.25, 0.25, 0.8156]], "relaxed_in": "r²SCAN", "starting_structure": "a calculated one from the Materials Project"}, "ground_state": {"method": "r²SCAN", "program": "dft", "energy_above_hull_meV_per_atom": 33, "magnetic_order": "none"}, "notes_on_the_results": {"notes": ["The anisotropic transition temperature is from equations that let the gap vary over the Fermi surface, and follow the density of states away from the Fermi level. At a quarter of that temperature, the middle 90% of the states at the Fermi level have gaps of 0.17 to 0.26 meV, a spread of 44% of their mean.", "With an eighth of the points on the mesh for the Fermi surface, λ comes out within 1%, and the transition within 0.1 K. The full mesh's density of states is within 3% of the converged one. The phonons' own mesh wasn't refined. At q = (0, 0, 0.5), q = (0.5, 0, 0.5) and q = (0.5, 0.5, 0.5) in the reciprocal axes of the cell that is given, where a distortion would double the primitive cell, the phonons are merely interpolated, so an instability there could be missed."]}, "run_times": {"this_property": ["r²SCAN single point, 2 runs (8 atoms): 7 s (64 k-points) and 13 s (486 k-points) on 4 vCPUs (Intel Xeon).", "r²SCAN relaxation (8 atoms, 216 k-points, 4 steps): 21 s on 4 vCPUs (Intel Xeon).", "r²SCAN DFPT electron–phonon coupling with its ground state, Boltzmann resistivity and Eliashberg equations (8 atoms, 216 k-points, 8-point q-mesh, 4,096-point fine k- and q-mesh): 31 min on 60 vCPUs (Intel Xeon).", "Together these used 31 vCPU-hours."]}}